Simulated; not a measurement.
{"formula": "Rb2CeCuCl8", "space_group": "P-1", "property": "Bader charges", "method": {"name": "r²SCAN+U+rVV10 (U = 3 eV on Cu), with Bader's analysis of the density", "program": "our DFT code", "known_error": "In our tests on over 100 crystals, our DFT code's and VASP's mean charges of an element differed by 0.01 e in the median, and by about 0.3 e at most, in perchlorates, where our DFT code's match a calculation with all the electrons."}, "notes": ["Sites are numbered by element in the order of the structure's list, and are given only where an element's atoms differ by 0.05 e or more.", "A Bader charge is not an oxidation state: in a salt it's usually smaller, and in an alloy it also counts how the atoms share the space.", "Our own script averages the atoms' charges, and gives any maximum of the density on a bond between two like atoms of a non-metal or metalloid to those atoms.", "The remaining notes are on the crystal's structure and ground state.", "In our tests on five chlorides and bromides, the gap in r²SCAN with a U was up to 1.5 eV too narrow.", "r²SCAN+U+rVV10 can choose the wrong magnetic order, or give one to a crystal that really has none."], "values": {"mean_charges_e": {"Rb": 0.88, "Ce": 2.22, "Cu": 1.01, "Cl": -0.62}, "charges_of_unlike_sites_e": {"Cl1": -0.64, "Cl2": -0.59, "Cl3": -0.62, "Cl4": -0.64}, "mean_basin_volumes_Å3": {"Rb": 27.4, "Ce": 17.7, "Cu": 11.8, "Cl": 32.8}}, "structure": {"cell": {"a": 6.727, "b": 7.486, "c": 8.028, "alpha": 75.82, "beta": 72.17, "gamma": 73.27}, "sites": [["Rb", "2i", 0.3901, 0.3609, 0.3251], ["Ce", "1a", 0, 0, 0], ["Cu", "1b", 0, 0, 0.5], ["Cl", "2i", 0.1419, 0.6921, 0.5527], ["Cl", "2i", 0.2374, 0.0268, 0.205], ["Cl", "2i", 0.1849, 0.6434, 0.015], ["Cl", "2i", 0.2775, 0.0735, 0.6974]], "relaxed_in": "r²SCAN+U+rVV10 (U = 3 eV on Cu)", "starting_structure": "a calculated one from the Alexandria database"}, "ground_state": {"method": "r²SCAN+U+rVV10", "program": "our DFT code", "energy_above_hull_meV_per_atom": 62, "magnetic_order": "antiferromagnetic"}, "notes_on_the_results": {"notes": ["The basins leave out 5% of the cell, where the density is under 0.001 electrons per bohr³."]}, "run_times": {"this_property": ["Our DFT code, r²SCAN+U+rVV10 single point with Bader charges (24 atoms, 72 k-points, spin-polarised): 79 s on 16 vCPUs (Intel Xeon)."]}}